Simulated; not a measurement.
{"formula": "AgAu2Cd4", "space_group": "R-3m", "property": "relaxed structure and formation energy", "method": {"name": "r²SCAN", "program": "dft", "known_error": "On alloys and other crystals with few anions or none in our tests, it missed measured formation enthalpies by 0.05 eV per atom and volumes by 1.5% on average. Its competing phases and elements may have used any of our builds. Put on one zero, their energies agreed within 0.13 meV per atom in nine of ten, but about one magnetic run in fifty ended in another state."}, "notes": ["A learned potential took the relaxation's first steps, and DFT finished it. No distortion of lower symmetry was looked for, except any that an order of spins or orbitals brings, so the crystal may be unstable against one.", "The values with spin–orbit coupling rest on a further run, with no atom moved. All the others leave it out.", "The hull is built from a list of measured and predicted phases of these elements, in the same method. Most of those were relaxed by a learned potential and then loosely by DFT, which in a few left the potential's cell as it was.", "In our tests the cohesive energies of 22 transition metals missed by 0.4 eV per atom on average, and a compound carries its elements' errors in proportion.", "The states at the Fermi level are averaged over about 0.1 eV.", "A label such as Cd1 counts that element's sites, in the structure's order.", "The formation energy is relative to fcc Ag, fcc Au and hcp Cd.", "Our list of phases has no other structure of this formula, so none was compared."], "structure": {"cell": {"a": 4.688, "c": 22.528}, "sites": [["Ag", "3a", 0, 0, 0], ["Au", "6c", 0, 0, 0.2518], ["Cd", "6c", 0, 0, 0.1286], ["Cd", "6c", 0, 0, 0.3817]], "relaxed_in": "r²SCAN", "before_relaxation": {"source": "a calculated one from the Alexandria database", "space_group": "R-3m", "cell": {"a": 4.776, "c": 22.468}, "sites": [["Ag", "3a", 0, 0, 0], ["Au", "6c", 0, 0, 0.2527], ["Cd", "6c", 0, 0, 0.1289], ["Cd", "6c", 0, 0, 0.3835]]}}, "values": {"formation_energy_eV_per_atom": -0.184, "energy_above_hull_meV_per_atom": 0, "cohesive_energy_eV_per_atom": 2.18, "band_gap_eV": 0.0, "states_at_fermi_level_per_eV_per_atom": 0.29, "unenhanced_sommerfeld_coefficient_mJ_per_K2_per_mol_of_atoms": 0.67, "density_g_per_cm3": 11.05, "volume_Å3_per_atom": 20.42, "magnetic_order": "none", "formation_energy_with_spin_orbit_eV_per_atom": -0.187, "band_gap_with_spin_orbit_eV": 0.0, "states_at_fermi_level_with_spin_orbit_per_eV_per_atom": 0.29, "dimensions_of_bonding": 3, "is_polar": false, "nearest_neighbours_Å": {"Au–Cd": 2.77, "Ag–Cd": 2.9}, "neighbours": {"Ag": "8 Cd (2 at 2.90 and 6 at 2.92 Å) and 6 Au at 3.27 Å", "Au": "8 Cd at 2.77 to 2.93 Å and 3 Ag at 3.27 Å", "Cd1": "4 Au (1 at 2.77 and 3 at 2.91 Å), 1 Ag at 2.90 Å and 6 Cd (3 at 3.20 and 3 at 3.25 Å)", "Cd2": "4 Au (3 at 2.81 and 1 at 2.93 Å), 3 Ag at 2.92 Å and 3 Cd at 3.25 Å"}, "lowest_mixture_of_other_formulas": [{"formula": "AgAuCd2", "space_group": "Pmmn", "share_of_atoms": 0.571, "formation_energy_eV_per_atom": -0.164, "structure_is_from": "OQMD"}, {"formula": "Au4Cd9", "space_group": "I4/mmm", "share_of_atoms": 0.265, "formation_energy_eV_per_atom": -0.188, "structure_is_from": "OQMD"}, {"formula": "Au3Cd5", "space_group": "I4/mcm", "share_of_atoms": 0.163, "formation_energy_eV_per_atom": -0.209, "structure_is_from": "the Materials Project"}], "energy_above_that_mixture_meV_per_atom": -6}, "notes_on_the_results": {"notes": ["The relaxed crystal is itself among the listed phases, one from Alexandria.", "No lower state came from starting with parallel spins."]}, "run_times": {"relaxation_and_ground_state": ["The learned potential PET-MAD, first guess at the structure, which DFT may not use (7 atoms): 11 s on 4 vCPUs (AMD EPYC).", "r²SCAN single point, 5 runs (7 atoms): from 6 s (256 k-points, light settings) to 19 s (256 k-points, spin-polarised, light settings) on 4 vCPUs, summing to 60 s.", "r²SCAN relaxation (7 atoms, 256 k-points, 4 steps): 10 s on 4 vCPUs (AMD EPYC).", "r²SCAN relaxation (7 atoms, 784 k-points, 5 steps): 15 s on 16 vCPUs (Intel Xeon).", "r²SCAN single point with band energies (7 atoms, 338 k-points, bands at 154 k-points): 23 s on 4 vCPUs (Intel Xeon).", "r²SCAN single point with density of states (7 atoms, 196 k-points, 1,568-point k-mesh for the density of states): 24 s on 4 vCPUs (Intel Xeon).", "r²SCAN+SOC single point with density of states (7 atoms, 196 k-points, 1,568-point k-mesh for the density of states): 52 s on 16 vCPUs (Intel Xeon).", "Together these used 26 vCPU-minutes."]}}